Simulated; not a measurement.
{"formula": "CuAgAu14", "space_group": "Amm2", "property": "plasma frequency and Fermi velocity", "method": {"name": "r²SCAN", "program": "The DFT code and BoltzTraP2 26.3.1", "known_error": "In our tests on 28 metals, its plasma frequencies missed the measured ones by 13% in the median and were mostly too high, most of all in the magnets Fe and FeSn, at 1.7 and 2.6 times the measured."}, "caution": "Some of these results are doubtful; see the notes after them.", "values": {"plasma_frequency_eV": null, "rms_fermi_velocity_1e5_m_per_s": null, "resistivity_times_mean_free_path_1e-16_ohm_m2": null}, "structure": {"cell": {"a": 9.548, "b": 5.779, "c": 9.986}, "sites": [["Cu", "2a", 0, 0, 0], ["Ag", "2a", 0, 0, 0.5031], ["Au", "2b", 0.5, 0, 0.3312], ["Au", "2b", 0.5, 0, 0.8324], ["Au", "4c", 0.241, 0, 0.1643], ["Au", "4c", 0.25, 0, 0.6664], ["Au", "4d", 0, 0.2482, 0.7526], ["Au", "4e", 0.5, 0.2486, 0.0813], ["Au", "8f", 0.2434, 0.2478, 0.918]], "relaxed_in": "r²SCAN", "starting_structure": "a calculated one from the Alexandria database"}, "ground_state": {"method": "r²SCAN", "program": "dft", "energy_above_hull_meV_per_atom": 19, "magnetic_order": "none"}, "notes_on_the_results": {"notes": ["The sums over the Fermi surface are at 300 K, without spin–orbit coupling. The plasma frequency is Drude's, unscreened. All electrons are taken to have one mean free path λ, which isn't calculated. Correlations that make electrons heavier are left out. The figures below failed a check, so they are only a guide, and aren't given as values.", "The plasma frequency is 7.30 eV along b, 6.97 along a and 6.91 along c, with a root mean square of 7.06. The root-mean-square velocity is 11.0 × 10⁵ m/s. On their own k-mesh, these sums have 0.27 states per eV and atom at the Fermi level.", "The resistivity times λ is 10.8 × 10⁻¹⁶ Ω m² along b, 12.1 along c and 12.4 along a, with a harmonic mean of 11.7.", "These figures aren't quite converged: between the two densest k-meshes that were used, the lowest, the middle and the highest plasma frequency differ by 0.25, 0.11 and 0.28 eV, and their root mean square by 3%.", "These figures fail our check of the slopes at some points, where the interpolated ones are about 8% too shallow."]}, "run_times": {"this_property": ["r²SCAN single point with band energies, 51 runs (16 atoms, 180 k-points): from 28 s (bands at 60 k-points) to 4.7 min (bands at 561 k-points) on 16 vCPUs, summing to 2.5 h.", "BoltzTraP2, band interpolation and Boltzmann transport, 5 runs (16 atoms, 8 bands): from 13 s (348 irreducible k-points) to 38 s (2,371 irreducible k-points) on 4 vCPUs (AMD EPYC), summing to 98 s.", "BoltzTraP2, band interpolation and Boltzmann transport, 2 runs (16 atoms, 8 bands): 2.6 min (6,355 irreducible k-points) and 10 min (12,909 irreducible k-points) on 32 vCPUs (AMD EPYC).", "Together these used 46 vCPU-hours."]}}